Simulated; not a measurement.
{"formula": "MgZn7O8", "space_group": "P3m1", "property": "barrier to an ion's migration", "of": {"ion": "Mg", "charge": 2, "mechanism": "interstitial", "path": "the easiest"}, "method": {"name": "r²SCAN in a supercell, on paths from nudged elastic bands in the learned potential PET-MAD", "program": "The DFT code, with UPET 0.3.1 and ASE 3.30 for the paths", "known_error": "For insulators' own interstitials we have compared only four barriers with measurements, and plain r²SCAN was 0.2 to 0.4 eV too low for F in three fluorites, and 0.06 for Ag in AgBr; the highest of those barriers is about 1.0 eV."}, "notes": ["The barrier is the least energy, above the lowest form of one isolated interstitial, at which the hops that were found join into an endless path. The energy to make the interstitial, its binding to other defects, and zero-point motion are left out.", "The supercell has 48 atoms and repeats every 8.3 Å, with the crystal's lattice held. The interstitial is made by adding Mg²⁺, against a uniform background charge, so no polaron goes with it.", "The potential's own figures and the hops' lengths come from structures that the learned potential PET-MAD relaxed and DFT didn't. The potential was trained on r²SCAN, and has no notion of charge.", "The search follows a limited number of forms and hops, and can miss a lower path.", "Fixed settings of the search for hops, unless a run says otherwise: BFGS relaxes the defect's forms to 0.015 eV/Å or for 150 steps, whichever comes first. Each hop is first relaxed halfway along, in up to 5 of the roomiest ways past the atoms in between. Only hops that may bear on a barrier, and a few more, get a band, by one of those ways. Another way gets one only if its middle lies below that band's top, so a lower way can be missed. A band starts with 5 to 9 images between its ends, and has springs of 1 eV/Å² and the improved tangent. FIRE moves it to 0.3 eV/Å or for 25 steps, and then, with its top image climbing and looser limits for the others, to 0.04 eV/Å or for 80 steps. A band that passes a resting place is split there. A top image that hasn't settled is then moved on its own, by BFGS. A hop is given up if its ends relax to other places, if over 0.12 eV/Å is left on its top image, or if an atom jumps over 2.2 Å between images. In a larger cell BFGS relaxes each form and saddle to 0.01 eV/Å or for 110 steps, with a saddle kept from moving along its unstable mode, or along its band if none is found. It counts as lost there if its fastest atom's distance to one of its 4 nearest neighbours changes by over 0.3 Å. Any band still running 120 minutes into the search is stopped, and so is any relaxation at 180 minutes.", "Fixed settings of the denser bands in PET-MAD: up to 12 hops that still have no saddle, and may decide the easiest path or the barrier that was asked for, get such bands from two starts, and keep the lower. Those have 7 to 35 images between their ends, whatever number the run has set, and springs of 5 eV/Å². FIRE moves them whole for up to 250 steps, and only then do their top images climb, by BFGS. They are given up 220 minutes into the search, and in this potential the search's other two limits on time are 180 minutes longer than usual.", "Fixed settings of DFT's correction of a hop: it takes up to 10 quasi-Newton steps, which start from the potential's force constants and move no atom over 0.2 Å. They end once the next is predicted to change the energy by under 0.02 eV, or 0.06 after the last that is allowed, and that change is added. A saddle whose first forces reach 0.15 eV/Å (rms) is also tested by a step off it, if any step is left.", "The remaining notes are on the crystal's structure and ground state.", "The gap of an oxide of Zn, Cd, In or tetravalent Sn in r²SCAN is often half the real one."], "values": {"barrier_eV": 1.04, "path_crosses_the_crystal": "in the ab plane", "hops_calculated_in_DFT": [{"between": "form D and form D", "atoms_move_by_Å": [2.09, 2.09], "saddle_above_the_lowest_form_eV": 0.88}, {"between": "form A and form C", "length_Å": 3.21, "direction": "along a", "saddle_above_the_lowest_form_eV": 1.04}, {"between": "form C and form D", "length_Å": 2.66, "direction": "along c", "saddle_above_the_lowest_form_eV": 1.17}, {"between": "form A and form B", "length_Å": 2.64, "direction": "along c", "saddle_above_the_lowest_form_eV": 1.18}, {"between": "form D and form D", "length_Å": 3.13, "direction": "along a", "saddle_above_the_lowest_form_eV": 1.21}, {"between": "form C and form C", "length_Å": 3.21, "direction": "along a", "saddle_above_the_lowest_form_eV": 1.23}, {"between": "form C and form D", "length_Å": 4.12, "direction": "along ⟨101⟩", "saddle_above_the_lowest_form_eV": 1.23}, {"between": "form D and form D", "length_Å": 3.35, "direction": "along a", "saddle_above_the_lowest_form_eV": 1.26}, {"between": "form C and form D", "atoms_move_by_Å": [2.65, 2.09], "saddle_above_the_lowest_form_eV": 1.27}, {"between": "form C and form C", "atoms_move_by_Å": [2.65, 2.65], "saddle_above_the_lowest_form_eV": 1.27}, {"between": "form C and form D", "length_Å": 2.54, "direction": "along c", "saddle_above_the_lowest_form_eV": 1.29}, {"between": "form B and form D", "atoms_move_in_step": false, "atoms_move_by_Å": [3.8, 2.09], "saddle_above_the_lowest_form_eV": 1.3}, {"between": "form A and form D", "length_Å": 4.13, "direction": "along ⟨101⟩", "saddle_above_the_lowest_form_eV": 1.32}, {"between": "form A and form D", "length_Å": 4.13, "direction": "along ⟨101⟩", "saddle_above_the_lowest_form_eV": 1.35}, {"between": "form B and form C", "length_Å": 4.14, "direction": "along ⟨101⟩", "saddle_above_the_lowest_form_eV": 1.35}, {"between": "form B and form C", "length_Å": 4.11, "direction": "along ⟨101⟩", "saddle_above_the_lowest_form_eV": 1.35}, {"between": "form B and form D", "length_Å": 3.21, "direction": "along a", "saddle_above_the_lowest_form_eV": 1.37}, {"between": "form C and form D", "length_Å": 4.05, "direction": "along ⟨101⟩", "saddle_above_the_lowest_form_eV": 1.43}, {"between": "form A and form B", "length_Å": 2.56, "direction": "along c", "saddle_above_the_lowest_form_eV": 1.47}, {"between": "form C and form C", "length_Å": 3.27, "direction": "along a", "saddle_above_the_lowest_form_eV": 1.71}], "energy_above_the_lowest_form_eV": {"form A": 0.0, "form B": 0.02, "form C": 0.15, "form D": 0.25}, "neighbours_of_the_moving_ion": {"at_the_limiting_saddle": "3 O at 1.88 to 2.00 Å and 4 Zn at 2.55 to 2.88 Å", "nearest_other_atom_there": "O at 2.56 Å", "nearest_O_there_had_they_not_moved": "1.59 to 2.17 Å"}, "by_the_learned_potential_alone": {"barrier_without_size_correction_eV": 0.92, "energies_along_the_limiting_hop_without_size_correction_eV": [0.0, 0.47, 0.92, 0.62, 0.27, 0.63, 0.9, 0.54, 0.15], "limiting_hop_bows_by_Å": 1.2}}, "structure": {"cell": {"a": 6.478, "c": 5.199}, "sites": [["Mg", "1a", 0, 0, 0], ["Zn", "1b", "1/3", "2/3", 0.4987], ["Zn", "3d", 0.5007, 0.4993, 0.998], ["Zn", "3d", 0.8332, 0.1668, 0.5005], ["O", "1a", 0, 0, 0.3792], ["O", "1b", "1/3", "2/3", 0.8799], ["O", "3d", 0.5001, 0.4999, 0.3796], ["O", "3d", 0.8342, 0.1658, 0.8809]], "relaxed_in": "r²SCAN", "starting_structure": "a calculated one from the Materials Project"}, "ground_state": {"method": "r²SCAN", "program": "dft", "energy_above_hull_meV_per_atom": 12, "magnetic_order": "none"}, "notes_on_the_results": {"notes": ["As the potential relaxes it in this supercell, without DFT, the interstitial can rest in several forms. Form A is at (0.67, 0.33, 0.65), with 6 O at 2.02 to 2.21 Å and 6 Zn at 2.45 to 2.71 Å. Form B, which is 0.05 eV higher, is at (0.67, 0.33, 0.15), with 6 O at 2.03 to 2.19 Å and 6 Zn at 2.44 to 2.72 Å. Form C, which is 0.16 eV higher, is at (0.17, 0.34, 0.64), with 6 O at 2.03 to 2.20 Å and 5 Zn at 2.43 to 2.72 Å. Form D, which is 0.29 eV higher, is at (0.17, 0.34, 0.15), with 6 O at 2.00 to 2.22 Å, 5 Zn at 2.44 to 2.71 Å and 1 Mg at 2.47 Å.", "For the lowest interstitial and the other forms, DFT's energy is that of a structure which the potential relaxed and DFT didn't, since DFT's forces on it were already small.", "The barrier isn't corrected for the strain between the defect and its periodic copies, which is often worth 0.1 eV. The potential's correction, from a cell of 192 atoms (14.0 Å), wasn't applied, since not every form and saddle could be followed into that cell. The potential's own barrier is about the same in both cells, at 0.92 and 0.95 eV.", "In the potential, and before any correction for the cell's size, the limiting hop has a resting place on the way, 0.65 eV below the saddle.", "On the potential's interstitial and saddle, r²SCAN found forces of 0.11 eV/Å (rms). Relaxing the saddle in r²SCAN moved atoms by up to 0.05 Å. That took 1 step for the saddle.", "Of 22 candidate hops, the potential has a finished band for each. With no correction for the cell's size, it has the limiting hop's top at 0.92 eV. The lowest hops that this calculation left to the potential are one from form C to form D, in which 2 atoms move, but not in step, by 3.84 and 2.09 Å, with its top at 1.29 eV; one from form C to form D, of 4.16 Å along ⟨101⟩, at 1.29 eV.", "Joining hops into one network in all three directions takes 1.29 eV, by a calculation that rests partly on structures which only the potential relaxed.", "In the supercell the potential has 0.92 eV for the saddle that limits its own easiest path, and on the same structures, with no atom moved, a second potential, PET-OMat, has 0.98 eV."]}, "run_times": {"this_property": ["The learned potential PET-MAD, relaxations and nudged elastic bands for an interstitial's hops, then single points of the smaller cell in PET-OMat (49 atoms, at least 22 paths, minima and saddles relaxed again with 193 atoms): 73 min on 16 vCPUs (Intel Xeon).", "The learned potential PET-MAD, finite-difference Hessian to precondition DFT's steps, 24 runs (49 atoms): 29 to 59 s each on 4 vCPUs, summing to 17 min.", "r²SCAN single point, 68 runs (49 atoms, 1 k-point, charged cell): 8 to 28 s each on 4 vCPUs (AMD EPYC), summing to 13 min.", "Together these used 21 vCPU-hours."]}}